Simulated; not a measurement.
{"formula": "Na3LaY2Te6", "space_group": "C2/m", "property": "Bader charges", "method": {"name": "r²SCAN+rVV10, with Bader's analysis of the density", "program": "our DFT code", "known_error": "In our tests on over 100 crystals, our DFT code's and VASP's mean charges of an element differed by 0.01 e in the median, and by about 0.3 e at most, in perchlorates, where our DFT code's match a calculation with all the electrons."}, "notes": ["A Bader charge is not an oxidation state: in a salt it's usually smaller, and in an alloy it also counts how the atoms share the space.", "Our own script averages the atoms' charges, and gives any maximum of the density on a bond between two like atoms of a non-metal or metalloid to those atoms.", "The values leave out spin–orbit coupling.", "The remaining notes are on the crystal's structure and ground state.", "The gap in r²SCAN+rVV10 is typically 20 to 30% too narrow, by our tests.", "With spin–orbit coupling a gap in r²SCAN+rVV10 is usually too narrow, so it needn't be nearer the real one than the gap without."], "values": {"mean_charges_e": {"Na": 0.86, "La": 1.75, "Y": 1.88, "Te": -1.35}, "mean_basin_volumes_Å3": {"Na": 10.2, "La": 23.2, "Y": 16.6, "Te": 49.8}}, "structure": {"cell": {"a": 7.742, "b": 13.415, "c": 7.864, "beta": 109.2}, "sites": [["Na", "2a", 0, 0, 0], ["Na", "4g", 0, 0.337, 0], ["La", "2d", 0, 0.5, 0.5], ["Y", "4h", 0, 0.1671, 0.5], ["Te", "4i", 0.2349, 0, 0.7388], ["Te", "8j", 0.2479, 0.1723, 0.2612]], "relaxed_in": "r²SCAN+rVV10", "starting_structure": "a calculated one from the Alexandria database"}, "ground_state": {"method": "r²SCAN+rVV10", "program": "our DFT code", "energy_above_hull_meV_per_atom": 4, "magnetic_order": "none"}, "run_times": {"this_property": ["Our DFT code, r²SCAN+rVV10 single point with Bader charges (12 atoms, 108 k-points): 14 s on 16 vCPUs (Intel Xeon)."]}}